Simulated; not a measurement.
{"formula": "Tl2InPaF8", "space_group": "I-4m2", "property": "spin–orbit splittings at the band edges", "method": {"name": "r²SCAN with spin–orbit coupling", "program": "dft", "known_error": "In our tests on 11 semiconductors with no atom heavier than tellurium, r²SCAN's split-off energies were typically 5% under the measured ones (in Carrier and Wei, arXiv:cond-mat/0403409), while its gaps are usually too narrow, and its spin splittings have had only one test against measurement (Sakano et al., arXiv:1205.3005)."}, "notes": ["The bands, and so the gap, were made self-consistent with spin–orbit coupling, with no atom moved.", "Coordinates of k are in the reciprocal axes of the conventional cell.", "The remaining notes are on the crystal's structure and ground state.", "Few compounds of Pa have been made, so a missing competing phase is likelier than usual.", "Where empty 5f levels set the gap, that in r²SCAN can be far narrower than a hybrid functional's, and we haven't tested it against measurement.", "With spin–orbit coupling a gap in r²SCAN is usually too narrow, so it needn't be nearer the real one than the gap without."], "values": {"r²SCAN_gap_without_the_coupling_eV": 2.59, "r²SCAN_gap_with_the_coupling_eV": 2.33, "valence_top_at": "near k = (0.5, 0.5, 0.08)", "conduction_bottom_at": "Γ", "valence_spin_splitting_meV": 4, "valence_spin_splitting_coefficient_α_eV_Å": "under 0.05", "conduction_spin_splitting_meV": 0, "conduction_spin_splitting_coefficient_α_eV_Å": "under 0.05"}, "structure": {"cell": {"a": 6.161, "c": 12.138}, "sites": [["Tl", "2a", 0, 0, 0], ["Tl", "2c", 0, 0.5, 0.25], ["In", "2b", 0, 0, 0.5], ["Pa", "2d", 0, 0.5, 0.75], ["F", "16j", 0.2068, 0.2913, 0.6443]], "relaxed_in": "r²SCAN", "starting_structure": "a calculated one from the Alexandria database"}, "ground_state": {"method": "r²SCAN", "program": "dft", "energy_above_hull_meV_per_atom": 47, "magnetic_order": "none"}, "notes_on_the_results": {"notes": ["Without the coupling, neither edge is a threefold level that lies clear of the other bands, so no split-off energy is given.", "Spins at the valence edge: the band's two branches lie 3.7 meV apart. The edge lies 0.043 Å⁻¹ from the zone-boundary point k = (0.5, 0.5, 0), where time reversal makes them meet, and under 1 meV higher than the band there. Near that point they have no splitting that is linear in k, or one with a coefficient under 0.05 eV Å. The fit gives about 0.043, which is too small to be resolved here.", "Spins at the conduction edge: the band's two branches lie within 1 meV of each other. Near Γ they have no splitting that is linear in k, or one with a coefficient under 0.05 eV Å."]}, "run_times": {"this_property": ["r²SCAN+SOC single point with band energies (12 atoms, 36 k-points, with a search for the band edges over many further k-points): 12 s on 16 vCPUs (AMD EPYC)."]}}